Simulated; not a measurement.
{"formula": "C16H24Cl4N2Pd", "space_group": "C2", "property": "effective masses", "method": {"name": "r²SCAN+rVV10 without spin–orbit coupling or phonons, as the bare bands' conductivity masses, averaged over each edge's carriers at 300 K", "program": "The DFT code and BoltzTraP2 26.3.1"}, "notes": ["A carrier's mass is the harmonic mean over directions.", "The distance to the next band is the least at one k-point, among the states within 0.1 eV of the edge.", "Values are capped at 50 mₑ. A heavier mass is only rough, and the interpolation's noise can make it far too light.", "Coordinates of k are in the reciprocal axes of the conventional cell.", "The remaining notes are on the crystal's structure and ground state.", "In a crystal of molecules, the gap in r²SCAN+rVV10 was typically 35 to 45% narrower than by G₀W₀ in our tests."], "values": {"electron_mass_mₑ": 3.2, "electron_masses_by_direction_mₑ": {"along b": 1.1, "along a": "over 50", "normal to the ab plane": "over 50"}, "electron_density_of_states_mass_mₑ": 8.2, "effective_density_of_conduction_states_at_300_K_per_cm3": 5.9e+20, "conduction_bottom_at": "near k = (0, 0.51, 0)", "distance_to_the_next_conduction_band_eV": 1.62, "hole_mass_mₑ": 8.3, "hole_masses_by_direction_mₑ": {"along a": 3.8, "along b": 10, "normal to the ab plane": "over 50"}, "hole_density_of_states_mass_mₑ": 16, "effective_density_of_valence_states_at_300_K_per_cm3": 1.5e+21, "valence_top_at": "zone-boundary point k = (0.5, 0.5, 0)", "distance_to_the_next_valence_band_eV": 0.0}, "structure": {"cell": {"a": 10.789, "b": 7.122, "c": 13.007, "beta": 95.74}, "sites": [["N", "4c", 0.1476, -0.0008, 0.1232], ["H", "4c", -0.0015, 0.2049, 0.3379], ["H", "4c", 0.0233, 0.9527, 0.2316], ["H", "4c", 0.0452, 0.7896, 0.5963], ["H", "4c", 0.0887, 0.1066, 0.0964], ["H", "4c", 0.0851, 0.4517, 0.4593], ["H", "4c", 0.1305, 0.542, 0.7155], ["H", "4c", 0.1292, 0.8875, 0.0736], ["H", "4c", 0.1307, 0.652, 0.211], ["H", "4c", 0.1548, 0.7284, 0.3411], ["H", "4c", 0.1877, 0.9955, 0.5084], ["H", "4c", 0.2248, 0.2515, 0.7403], ["H", "4c", 0.2378, 0.042, 0.1166], ["Pd", "2a", 0, 0.4986, 0], ["C", "4c", 0.0986, 0.223, 0.3531], ["C", "4c", 0.1245, 0.953, 0.2325], ["C", "4c", 0.1453, 0.7705, 0.6099], ["C", "4c", 0.147, 0.3612, 0.4211], ["C", "4c", 0.1747, 0.7593, 0.2624], ["C", "4c", 0.1779, 0.1062, 0.3038], ["C", "4c", 0.1934, 0.6306, 0.6769], ["C", "4c", 0.2248, 0.8859, 0.5604], ["Cl", "4c", 0.0919, 0.2688, 0.9082], ["Cl", "4c", 0.1035, 0.7301, 0.918]], "relaxed_in": "r²SCAN+rVV10", "starting_structure": "a measured one from the Crystallography Open Database"}, "ground_state": {"method": "r²SCAN+rVV10", "program": "dft", "energy_above_hull_meV_per_atom": 103, "magnetic_order": "none"}, "notes_on_the_results": {"notes": ["The conduction band comes within 0.02 eV of its bottom at the zone-boundary point k = (0.5, 0.5, 0) too.", "Electrons, whose edge lies at a point near k = (0, 0.51, 0): 1.06 mₑ along b, 220 along a and 51000 normal to the ab plane, with a harmonic mean of 3.16. Their band comes within 0.02 eV of that edge at the zone-boundary point k = (0.5, 0.5, 0), where the gap counts as direct. Their density-of-states mass, with all bands and valleys, is 8.22 mₑ. At the edge's own wavevector, the next band lies 1.84 eV higher. Among the states within 0.1 eV of the edge, that vertical distance falls to about 1.62 eV.", "Holes, whose edge lies at the zone-boundary point k = (0.5, 0.5, 0): 3.81 mₑ along a, 10.1 along b and over 3000 normal to the ab plane, with a harmonic mean of 8.28. Their density-of-states mass, with all bands and valleys, is 15.6 mₑ. At the edge's own wavevector, the next band lies 0.19 eV lower. Among the states within 0.1 eV of the edge, that vertical distance falls to zero.", "The remaining notes are on the crystal's structure and ground state.", "Its volume ends 7% smaller than in the measured structure from which it began. The calculation leaves out thermal and zero-point expansion."], "on_the_method": {"known_error": "We have no test on crystals of molecules or on bands as narrow as its electrons' and holes', whose masses depend strongly on the functional, and whose real carriers often hop as small polarons."}}, "run_times": {"this_property": ["r²SCAN+rVV10 single point with band energies, 6 runs (47 atoms, 24 k-points): from 11 s (bands at 2 k-points) to 2.1 min (bands at 320 k-points) on 16 vCPUs (AMD EPYC), summing to 4.9 min.", "BoltzTraP2, band interpolation and Boltzmann transport (47 atoms, 5 bands, 307 irreducible k-points): 3 s on 4 vCPUs (Intel Xeon).", "Together these used 79 vCPU-minutes."]}}